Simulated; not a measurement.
{"formula": "MgZrZn", "space_group": "I4mm", "property": "relaxed structure and formation energy", "method": {"name": "r²SCAN", "program": "dft", "known_error": "On alloys and other crystals with few anions or none in our tests, it missed measured formation enthalpies by 0.05 eV per atom and volumes by 1.5% on average. Its competing phases and elements may have used any of our builds. Put on one zero, their energies agreed within 0.13 meV per atom in nine of ten, but about one magnetic run in fifty ended in another state."}, "notes": ["A learned potential took the relaxation's first steps, and DFT finished it. No distortion of lower symmetry was looked for, except any that an order of spins or orbitals brings, so the crystal may be unstable against one.", "The hull is built from a list of measured and predicted phases of these elements, in the same method. Most of those were relaxed by a learned potential and then loosely by DFT, which in a few left the potential's cell as it was.", "In our tests the cohesive energies of 22 transition metals missed by 0.4 eV per atom on average, and a compound carries its elements' errors in proportion.", "The states at the Fermi level are averaged over about 0.1 eV.", "The formation energy is relative to hcp Mg, ω-Zr (lower in r²SCAN than its usual form) and hcp Zn.", "Our list of phases has no other structure of this formula, so none was compared."], "caution": "Some of these results are doubtful; see the notes after them.", "values": {"formation_energy_eV_per_atom": -0.149, "energy_above_hull_meV_per_atom": 66, "cohesive_energy_eV_per_atom": 3.11, "band_gap_eV": 0.0, "states_at_fermi_level_per_eV_per_atom": 0.53, "unenhanced_sommerfeld_coefficient_mJ_per_K2_per_mol_of_atoms": 1.26, "density_g_per_cm3": 5.17, "volume_Å3_per_atom": 19.36, "magnetic_order": "ferromagnetic", "kind_of_order_is_decided_in_this_method": false, "net_moment_μB_per_formula_unit": 0.49, "dimensions_of_bonding": 3, "is_polar": true, "nearest_neighbours_Å": {"Mg–Zn": 2.83, "Zr–Zn": 2.87}, "neighbours": {"Mg": "4 Zn at 2.83 Å, 4 Mg at 3.11 Å and 4 Zr at 3.24 Å", "Zr": "4 Zn at 2.87 Å, 4 Zr at 3.11 Å and 4 Mg at 3.24 Å", "Zn": "4 Mg at 2.83 Å, 4 Zr at 2.87 Å and 4 Zn at 3.11 Å [cuboctahedron]"}, "lowest_mixture_of_other_formulas": [{"formula": "ZrZn", "space_group": "Pm-3m", "share_of_atoms": 0.667, "formation_energy_eV_per_atom": -0.322, "structure_is_from": "the Materials Project"}, {"formula": "Mg", "share_of_atoms": 0.333}], "energy_above_that_mixture_meV_per_atom": 66}, "structure": {"cell": {"a": 3.107, "c": 12.033}, "sites": [["Mg", "2a", 0, 0, 0], ["Zr", "2a", 0, 0, 0.3025], ["Zn", "2a", 0, 0, 0.6488]], "relaxed_in": "r²SCAN", "before_relaxation": {"source": "a calculated one from the Alexandria database", "space_group": "I4mm", "cell": {"a": 3.133, "c": 12.048}, "sites": [["Mg", "2a", 0, 0, 0], ["Zr", "2a", 0, 0, 0.3048], ["Zn", "2a", 0, 0, 0.6527]]}}, "notes_on_the_results": {"notes": ["The magnetic order is undecided, since the lowest states are too close to rank with confidence. DFT often gives a metal weak moments that the real one lacks, so this one's may not be real."]}, "run_times": {"relaxation_and_ground_state": ["The learned potential PET-MAD, first guess at the structure, which DFT may not use (3 atoms): 12 s on 4 vCPUs (AMD EPYC).", "r²SCAN single point, 10 runs: from 6 s (3 atoms, 512 k-points, light settings) to 18 s (6 atoms, 288 k-points, spin-polarised, light settings) on 4 vCPUs (AMD EPYC), summing to 1.7 min.", "r²SCAN single point (6 atoms, 1,944 k-points, spin-polarised): 20 s on 16 vCPUs (AMD EPYC).", "r²SCAN relaxation (3 atoms, 800 k-points, 6 steps): 15 s on 4 vCPUs (AMD EPYC).", "r²SCAN relaxation, 3 runs (3 atoms, 3,888 k-points): from 12 s (5 steps) to 23 s (spin-polarised, 5 steps) on 16 vCPUs (AMD EPYC), summing to 51 s.", "r²SCAN single point with band energies (3 atoms, 3,888 k-points, bands at 346 k-points, spin-polarised): 19 s on 16 vCPUs (AMD EPYC).", "Together these used 33 vCPU-minutes."]}}